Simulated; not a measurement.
{"formula": "MnFe2Ir", "space_group": "P4/mmm", "property": "plasma frequency and Fermi velocity", "method": {"name": "r²SCAN", "program": "The DFT code and BoltzTraP2 26.3.1", "known_error": "In our tests on 28 metals, its plasma frequencies missed the measured ones by 13% in the median and were mostly too high, most of all in the magnets Fe and FeSn, at 1.7 and 2.6 times the measured."}, "notes": ["BoltzTraP2 interpolated the bands from 356 irreducible k-points. The sums over the Fermi surface are at 300 K, without spin–orbit coupling. The plasma frequency is Drude's, unscreened. All electrons are taken to have one mean free path λ, which isn't calculated. Correlations that make electrons heavier are left out.", "These are the figures of the magnetic order that is given, and can change much with that order.", "The remaining notes are on the crystal's structure and ground state.", "r²SCAN puts the magnetic metals Cr, Fe and Co too low in energy beside many of their compounds, so one that has been made can seem unstable, most of all where that element is among its competing phases.", "r²SCAN can give a metal moments that are too large, or that the real one lacks, and can choose the wrong order."], "values": {"plasma_frequency_eV": 3.89, "rms_fermi_velocity_1e5_m_per_s": 3.94, "resistivity_times_mean_free_path_1e-16_ohm_m2": 14.0, "lowest_plasma_frequency_eV": 3.64, "highest_plasma_frequency_eV": 4.01, "resistivity_times_mean_free_path_along_best_axis_1e-16_ohm_m2": 13.3, "resistivity_times_mean_free_path_along_worst_axis_1e-16_ohm_m2": 15.6, "spin_polarisation_of_current_percent": -42}, "structure": {"cell": {"a": 3.653, "c": 3.851}, "sites": [["Mn", "1a", 0, 0, 0], ["Fe", "2e", 0, 0.5, 0.5], ["Ir", "1c", 0.5, 0.5, 0]], "relaxed_in": "r²SCAN", "starting_structure": "a calculated one from the Alexandria database"}, "ground_state": {"method": "r²SCAN", "program": "dft", "energy_above_hull_meV_per_atom": 51, "magnetic_order": "ferrimagnetic"}, "notes_on_the_results": {"notes": ["The plasma frequency is 4.01 eV in the ab plane and 3.64 along c, with a root mean square of 3.89.", "The resistivity times λ is 13.3 × 10⁻¹⁶ Ω m² in the ab plane and 15.6 along c, with a harmonic mean of 14.0.", "The mean plasma frequency is 2.09 eV for the majority spin and 3.28 eV for the minority spin, which add in squares. In these sums the two spins have 0.08 and 0.40 states per eV and atom, with root-mean-square velocities of 5.09 and 3.66 × 10⁵ m/s. With one relaxation time, the current's spin polarisation is 42%, in favour of the minority spin."]}, "run_times": {"this_property": ["r²SCAN single point with band energies (4 atoms, 3,888 k-points, bands at 135 k-points, spin-polarised): 24 s on 4 vCPUs (AMD EPYC).", "r²SCAN single point with band energies, 2 runs (4 atoms, 3,888 k-points, spin-polarised): 10 s (bands at 356 k-points) and 13 s (bands at 320 k-points) on 16 vCPUs (AMD EPYC).", "BoltzTraP2, band interpolation and Boltzmann transport, 2 runs (4 atoms, 11 bands): 10 s (135 irreducible k-points) and 10 s (356 irreducible k-points) on 4 vCPUs (Intel Xeon).", "Together these used 9.1 vCPU-minutes."]}}